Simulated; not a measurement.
{"formula": "BiScS2", "space_group": "C2/c", "property": "electric field gradients and quadrupole couplings", "method": {"name": "r²SCAN+rVV10", "program": "dft", "known_error": "In our tests on 74 crystals, 83 quadrupole couplings of various elements lay typically 10% from the measured ones, and within 25% four times in five, though small ones can be far off."}, "notes": ["The gradients are for atoms at rest. Vzz is the tensor's principal value of largest size. A coupling is the size of eQVzz/h, for the isotope's tabulated quadrupole moment Q (Stone, IAEA, INDC(NDS)-0833, 2021, and for Bi arXiv:2503.19488). The gradients are calculated with harder PAW data than usual, which can change the gradients at elements other than Bi by about a tenth.", "Spin–orbit coupling is left out, which can move the gradients at and beside Bi. In our tests it moved some heavy elements' by next to nothing, and Bi's in Bi₂Se₃ by over half."], "caution": "Some of these results are doubtful; see the notes after them.", "structure": {"cell": {"a": 16.908, "b": 3.656, "c": 6.368, "beta": 97.27}, "sites": [["Bi", "4e", 0, 0.1845, 0.25], ["Sc", "4c", 0.25, 0.25, 0], ["S", "8f", 0.1648, 0.247, 0.304]], "relaxed_in": "r²SCAN+rVV10", "starting_structure": "a calculated one from the Alexandria database"}, "values": {"sites": {"Bi": {"Vzz_1e21_V_per_m2": 77.9, "asymmetry": 0.03, "Vzz_axis": "towards a neighbouring S", "isotope": "209Bi", "quadrupole_coupling_size_MHz": 795, "highest_NQR_line_MHz": 132}, "Sc": {"Vzz_1e21_V_per_m2": -0.73, "asymmetry": 0.45, "isotope": "45Sc", "quadrupole_coupling_size_MHz": 3.86, "highest_NQR_line_MHz": 0.81}, "S": {"Vzz_1e21_V_per_m2": 5.84, "asymmetry": 0.03, "isotope": "33S", "quadrupole_coupling_size_MHz": 9.8, "highest_NQR_line_MHz": 4.9}}}, "ground_state": {"method": "r²SCAN+rVV10", "program": "dft", "energy_above_hull_meV_per_atom": 42, "magnetic_order": "none"}, "notes_on_the_results": {"notes": ["By Löwdin's projections, Bi's p orbital along the axis of Vzz holds 0.64 electrons, and the two across it 1.04 each on average. These counts move charge from anions to cations, so they compare only between sites with like neighbours, and to about 0.03 electron. In our tests such counts followed large changes of a gradient, but not always those of about 10%.", "At Sc and S, a coarser mesh of k-points may change the gradient by up to a quarter, or by 0.04 × 10²¹ V/m² where it is small."]}, "run_times": {"this_property": ["r²SCAN+rVV10 single point with electric field gradients, 2 runs (8 atoms, 800 eV cutoff): 36 s (1,080 k-points) and 55 s (2,112 k-points) on 16 vCPUs (AMD EPYC).", "r²SCAN+rVV10 single point (8 atoms, 540 k-points): 12 s on 16 vCPUs (AMD EPYC).", "Together these used 27 vCPU-minutes."]}}